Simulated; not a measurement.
{"series": "Guests making the same hops into vacancies of amorphous Ru₅₀Ta₅₀, in which only the guest changes", "guest": "Sn", "host": "amorphous Ru₅₀Ta₅₀", "what": "One Sn atom on a site of Ru or Ta, hopping into a vacancy of that site's element beside it. A real glass needn't diffuse by vacancies, which can close up, above all when it's warm.", "method": "Plane-wave PAW DFT in our DFT code, in neutral cells at the host's own lattice, with a Gaussian smearing of 0.1 eV and no vibrational terms. r²SCAN relaxed the atoms to about 0.025 eV/Å, and ran climbing-image elastic bands to 0.06, at the one k-point (¼, ¼, ¼) and without the program's default test that a top has only one unstable direction. Its energies are single points with a search for lower electronic states, on a shifted 2×2×2 mesh, with a smooth cutoff centred on 510 eV, and are extrapolated to no smearing. PBEsol and RPBE have the same structures, scaled to the host's volume in that functional, with no relaxation or search of their own, so a very low barrier can come out negative. They start from r²SCAN's state, or for a foreign guest from V to Ni afresh, with a moment on it.", "search": "The learned potential PET-MAD-S 1.6 tried 24 random vacancies, each with up to three of its nearest like atoms. 15 stayed open at both ends of a hop with a barrier, and each took its easiest such hop. r²SCAN ran 12 of them for the host's own atom, and these are among those that it confirmed. So they aren't a fair sample of all its sites, and probably favour that atom over a guest. A guest starts from that atom's band. The potential also relaxed three bowed paths for it, and r²SCAN ran the lowest that went another way, if that was about as low. Other neighbours' hops, and the vacancy's way back round the guest, weren't tried.", "definitions": "The substitution energy is that of exchanging a host atom for the guest, with both elements as reservoirs. It and the binding count from any lower state to which the host relaxed once its atom was put back (host_settled_by_eV). A vacancy's formation energy is against its own element too. The binding is positive where the guest makes the vacancy cheaper to form. The barrier is the path's top over its start. The activation over the host's own atom is the guest's barrier, less that atom's on the same hop and less the binding. An element's reference is its crystal, relaxed in each functional: white (β) Sn; hexagonal close-packed Ru; body-centred cubic Ta. A rate is (kT/h) exp(−barrier/kT), with that prefactor assumed, for a guest that is already at the start. It ignores the hop back, and so is no rate of diffusion. Neighbours lie within 0.45 Å of the sum of the two covalent radii. Charges and volumes are Bader's, and are null where the program warned of unstable basins at or beside the guest, and for Be, whose charges proved erratic. Moments are Hirshfeld's, and in a host that is otherwise no magnet a small one on the cell alone may be an artefact. atoms_near lists those within 3.6 Å of the guest, by their x, y and z from it in Å. band is at the one k-point, and gives each image's distance of the guest from its start in Å, and its energy in eV. Of the other bands, an unfinished one was usually stopped as too high, so its top is no saddle, and one to no well ends under 0.05 eV below its top. band's_warnings are the program's own codes. estimated_change_at_a_relaxed_volume_eV comes from the pressures and the bulk modulus, and isn't included in any value.", "lab_check": "This missed its check. In 14 cases in glasses of metals alone, changes between guests in the main method's mean activation over the host's own atom were set against those in measured activation energies of diffusion (Hahn et al., 1987; Dörner and Mehrer, 1991; Sharma et al., 1994; Faupel et al., 2003). They were off by a mean of 0.28 eV, or 99% of their measured size, and 3 of the 6 over 0.3 eV had the right sign. No barrier, binding, substitution energy or vacancy's energy was checked by itself.", "known_errors": "Sites differ, and one guest's barriers in one host scatter by a median 60% of their mean. A missed path leaves a barrier too high. Twice as many bowed paths from another seed moved 48 barriers by a mean of 0.000 eV (0.0% of their mean size). Going from the one k-point to the mesh moved 1309 barriers of voids and vacancies by a mean of 0.05 eV (5% of their mean size), and a 3×3×3 mesh then moved 16 voids' barriers by a mean of 0.02 eV (1% of their mean size). VASP's r²SCAN, on the same structures, differed from 23 barriers by a mean of 0.005 eV (0.5% of their mean size). The test of a top's order left 13 voids' barriers unchanged, 12 of them in metallic glasses. Three more, in trial cells of nitrides, gave no comparison, as the repeat found a lower start. No larger cell was tried.", "the_host": {"cells": "3 periodic cells with no surface, chosen from four or five for a low energy and no strong Bragg peak, though so small a cell can be partly ordered or demixed. Learned potentials quenched them from the melt (NEP89, under 1 GPa, at about 9 K/ps; PET-MAD-S 1.6 at about 60 and 70 K/ps). The learned PET-MAD-S 1.6 annealed each briefly and kept whichever of 550 or more local disturbances, swaps of unlike atoms among them, lowered it, and r²SCAN relaxed it to about zero stress. Such a glass can still settle further, and a deposited film can be more porous, less pure or crystalline.", "atoms_in_a_cell": {"Ru": 50, "Ta": 50}, "in_r²SCAN_without_spin": {"density_g_cm3": 14.5, "one_cell's_rough_bulk_modulus_GPa": 250, "states_at_the_Fermi_level_per_eV_and_atom": 0.72, "mean_Bader_charges_e": {"Ru": -1.0, "Ta": 1.0}}}, "over_the_hops": {"on_Ru_sites": {"substitution_energy_eV": {"count": 2, "mean": {"r²SCAN": 0.55, "PBEsol": 0.56, "RPBE": 0.68}, "r²SCAN's_range": [0.38, 0.72], "r²SCAN's_standard_error": 0.17, "methods'_agreement_beyond_0.05_eV": {"on_each_member's_sign": {"agree": 2, "disagree": 0}, "on_each_pair's_order": {"agree": 1, "disagree": 0}}}, "binding_to_the_vacancy_eV": {"count": 1, "mean": {"r²SCAN": 0.36, "PBEsol": 0.38, "RPBE": 0.34}, "methods'_agreement_beyond_0.05_eV": {"on_each_member's_sign": {"agree": 1, "disagree": 0}}}, "barrier_eV": {"count": 1, "mean": {"r²SCAN": 0.8, "PBEsol": 0.66, "RPBE": 0.66}, "methods'_agreement_beyond_0.05_eV": {"on_each_member's_sign": {"agree": 1, "disagree": 0}}}, "activation_over_the_host's_own_atom_eV": {"count": 1, "mean": {"r²SCAN": -0.76, "PBEsol": -0.8, "RPBE": -0.73}, "methods'_agreement_beyond_0.05_eV": {"on_each_member's_sign": {"agree": 1, "disagree": 0}}}}, "on_Ta_sites": {"substitution_energy_eV": {"count": 2, "mean": {"r²SCAN": 0.47, "PBEsol": 0.49, "RPBE": 0.57}, "r²SCAN's_range": [0.25, 0.7], "r²SCAN's_standard_error": 0.22, "methods'_agreement_beyond_0.05_eV": {"on_each_member's_sign": {"agree": 2, "disagree": 0}, "on_each_pair's_order": {"agree": 1, "disagree": 0}}}, "binding_to_the_vacancy_eV": {"count": 2, "mean": {"r²SCAN": 0.24, "PBEsol": 0.22, "RPBE": 0.24}, "r²SCAN's_range": [0.19, 0.28], "r²SCAN's_standard_error": 0.05, "methods'_agreement_beyond_0.05_eV": {"on_each_member's_sign": {"agree": 2, "disagree": 0}, "on_each_pair's_order": {"agree": 1, "disagree": 0}}}, "barrier_eV": {"count": 2, "mean": {"r²SCAN": 0.32, "PBEsol": 0.2, "RPBE": 0.28}, "r²SCAN's_range": [0.25, 0.39], "r²SCAN's_standard_error": 0.07, "methods'_agreement_beyond_0.05_eV": {"on_each_member's_sign": {"agree": 2, "disagree": 0}, "on_each_pair's_order": {"agree": 1, "disagree": 0}}}, "activation_over_the_host's_own_atom_eV": {"count": 2, "mean": {"r²SCAN": -0.75, "PBEsol": -0.77, "RPBE": -0.74}, "r²SCAN's_range": [-1.07, -0.43], "r²SCAN's_standard_error": 0.32, "methods'_agreement_beyond_0.05_eV": {"on_each_member's_sign": {"agree": 2, "disagree": 0}, "on_each_pair's_order": {"agree": 1, "disagree": 0}}}}}, "hops": [{"hop": 1, "cell": 1, "between_sites_of": "Ru", "no_barrier": "From both sites the guest relaxed to within 1 Å of one place, so it makes no hop between them.", "no_binding": "The guest's places with and without the vacancy are 2.7 Å apart, so the difference between two sites would count as binding.", "doubts": ["At the start, the guest lies over 1 Å from its place in the hop of the host's own atom."], "substitution_energy_eV": {"r²SCAN": 0.72, "PBEsol": 0.75, "RPBE": 0.86}, "barrier_of_the_host's_own_atom_eV": {"r²SCAN": 0.21, "PBEsol": 0.24, "RPBE": 0.19}, "vacancy's_formation_energy_with_no_guest_eV": {"r²SCAN": 2.15, "PBEsol": 2.3, "RPBE": 2.03}, "in_r²SCAN": {"with_no_vacancy": {"distance_from_the_site_Å": 0.1, "neighbours": {"Ru": {"count": 6, "shortest_Å": 2.62, "mean_Å": 2.78}, "Ta": {"count": 6, "shortest_Å": 2.75, "mean_Å": 2.9}}, "charge_e": -0.07, "volume_Å³": 16.8, "moment_μB": 0.0}, "at_the_start": {"neighbours": {"Ru": {"count": 5, "shortest_Å": 2.69, "mean_Å": 2.86}, "Ta": {"count": 6, "shortest_Å": 2.75, "mean_Å": 2.98}}, "charge_e": -0.28, "volume_Å³": 19.7, "moment_μB": 0.0, "atoms_near": "Ru -0.25 2.25 1.46; Ru -0.15 -2.70 0.21; Ta -1.34 -1.05 -2.16; Ta 1.01 0.68 -2.48; Ru 1.73 2.11 -0.51; Ta -1.04 -0.67 2.50; Ta 1.91 0.69 2.02; Ru -2.36 1.65 -0.92; Ru -2.92 -0.99 -0.17; Ta 1.68 -2.25 -1.67; Ru -2.89 1.02 1.58; Ta 3.40 0.15 -0.64"}}}, {"hop": 2, "cell": 1, "between_sites_of": "Ta", "barrier_eV": {"r²SCAN": 0.25, "PBEsol": 0.15, "RPBE": 0.24}, "end_over_start_eV": {"r²SCAN": -0.61, "PBEsol": -0.61, "RPBE": -0.54}, "substitution_energy_eV": {"r²SCAN": 0.25, "PBEsol": 0.32, "RPBE": 0.38}, "binding_to_the_vacancy_eV": {"r²SCAN": 0.19, "PBEsol": 0.19, "RPBE": 0.2}, "activation_over_the_host's_own_atom_eV": {"r²SCAN": -0.43, "PBEsol": -0.5, "RPBE": -0.44}, "barrier_of_the_host's_own_atom_eV": {"r²SCAN": 0.49, "PBEsol": 0.47, "RPBE": 0.48}, "vacancy's_formation_energy_with_no_guest_eV": {"r²SCAN": 2.5, "PBEsol": 2.61, "RPBE": 2.3}, "log10_of_the_hop's_rate_per_s": {"100 °C": {"r²SCAN": 9.6, "PBEsol": 10.8, "RPBE": 9.6, "spread": 1.2}, "400 °C": {"r²SCAN": 11.3, "PBEsol": 12.0, "RPBE": 11.3, "spread": 0.7}}, "in_r²SCAN": {"with_no_vacancy": {"distance_from_the_site_Å": 0.2, "neighbours": {"Ru": {"count": 6, "shortest_Å": 2.71, "mean_Å": 2.87}, "Ta": {"count": 6, "shortest_Å": 2.74, "mean_Å": 3.0}}, "charge_e": -0.07, "volume_Å³": 18.3, "moment_μB": 0.0}, "at_the_start": {"neighbours": {"Ru": {"count": 6, "shortest_Å": 2.72, "mean_Å": 2.86}, "Ta": {"count": 6, "shortest_Å": 2.75, "mean_Å": 3.04}}, "charge_e": -0.03, "volume_Å³": 18.8, "moment_μB": 0.0, "atoms_near": "Ru 1.35 -2.35 -0.13; Ta 1.73 -0.44 -2.09; Ru -1.88 2.04 -0.28; Ta -1.36 0.89 2.26; Ru -2.76 -0.52 0.12; Ru 0.22 -1.23 2.61; Ru 2.23 1.89 0.29; Ru -1.08 -2.11 -1.85; Ta -1.19 -2.67 0.93; Ta 0.29 2.31 -2.00; Ta -1.73 0.21 -2.66; Ta 0.23 3.31 0.61; Ru 3.38 -0.31 -0.12"}, "at_the_top": {"neighbours": {"Ru": {"count": 5, "shortest_Å": 2.58, "mean_Å": 2.68}, "Ta": {"count": 5, "shortest_Å": 2.88, "mean_Å": 3.22}}, "charge_e": 0.23, "volume_Å³": 19.3, "moment_μB": 0.0, "atoms_near": "Ru -0.72 -1.69 1.82; Ru 2.35 -0.25 -1.21; Ru 1.26 2.22 -0.82; Ru 0.27 -2.51 -1.07; Ru 0.11 1.95 1.93; Ta -2.53 0.77 1.14; Ta 0.33 -0.53 -2.92; Ta -0.96 3.17 -0.14; Ta -2.20 -2.66 -0.04; Ta 2.47 -2.40 0.50"}, "moving_most_across_the_top": "the guest", "at_the_end": {"neighbours": {"Ru": {"count": 7, "shortest_Å": 2.61, "mean_Å": 2.86}, "Ta": {"count": 4, "shortest_Å": 2.95, "mean_Å": 3.08}}, "charge_e": 0.22, "volume_Å³": 18.6, "moment_μB": 0.0}, "jump_Å": 2.97, "neighbours_left_behind": 9, "other_atoms_that_moved_over_1_Å": [], "band": [[0.0, 0.0], [0.1, 0.07], [0.5, 0.12], [0.8, 0.22], [1.4, 0.31], [1.8, 0.25], [2.3, -0.06], [2.7, -0.37], [3.0, -0.56]], "moved_with_spin": false, "rise_in_the_cell's_pressure_from_start_to_top_GPa": -0.29, "estimated_change_at_a_relaxed_volume_eV": {"barrier": -0.01}}}, {"hop": 3, "cell": 2, "between_sites_of": "Ru", "barrier_eV": {"r²SCAN": 0.8, "PBEsol": 0.66, "RPBE": 0.66}, "substitution_energy_eV": {"r²SCAN": 0.38, "PBEsol": 0.37, "RPBE": 0.5}, "binding_to_the_vacancy_eV": {"r²SCAN": 0.36, "PBEsol": 0.38, "RPBE": 0.34}, "activation_over_the_host's_own_atom_eV": {"r²SCAN": -0.76, "PBEsol": -0.8, "RPBE": -0.73}, "barrier_of_the_host's_own_atom_eV": {"r²SCAN": 1.19, "PBEsol": 1.08, "RPBE": 1.04}, "vacancy's_formation_energy_with_no_guest_eV": {"r²SCAN": 2.29, "PBEsol": 2.21, "RPBE": 2.06}, "log10_of_the_hop's_rate_per_s": {"100 °C": {"r²SCAN": 2.1, "PBEsol": 3.9, "RPBE": 4.0, "spread": 1.9}, "400 °C": {"r²SCAN": 7.2, "PBEsol": 8.2, "RPBE": 8.2, "spread": 1.0}}, "in_r²SCAN": {"with_no_vacancy": {"distance_from_the_site_Å": 0.1, "neighbours": {"Ru": {"count": 5, "shortest_Å": 2.64, "mean_Å": 2.75}, "Ta": {"count": 7, "shortest_Å": 2.85, "mean_Å": 2.97}}, "charge_e": -0.2, "volume_Å³": 18.0, "moment_μB": 0.0}, "at_the_start": {"neighbours": {"Ru": {"count": 4, "shortest_Å": 2.68, "mean_Å": 2.75}, "Ta": {"count": 7, "shortest_Å": 2.82, "mean_Å": 2.98}}, "charge_e": -0.28, "volume_Å³": 19.8, "moment_μB": 0.0, "atoms_near": "Ru -0.97 -0.92 -2.32; Ru -0.18 0.22 2.70; Ru 1.67 -1.64 1.43; Ta 2.36 1.22 0.94; Ru -2.04 1.51 -1.32; Ta 0.04 2.88 -0.20; Ta 0.41 -2.74 -0.81; Ta -2.76 -0.93 -0.35; Ta 0.75 1.26 -2.65; Ta -2.26 1.70 1.29; Ta -1.04 -2.41 1.78"}, "at_the_top": {"neighbours": {"Ru": {"count": 4, "shortest_Å": 2.62, "mean_Å": 2.86}, "Ta": {"count": 5, "shortest_Å": 2.74, "mean_Å": 2.96}}, "charge_e": -0.07, "volume_Å³": 20.4, "moment_μB": 0.0, "atoms_near": "Ru 0.67 -1.56 1.99; Ru -2.04 -0.61 -1.60; Ta 1.35 1.38 1.95; Ta -0.53 1.64 -2.17; Ta -0.73 -2.74 -0.21; Ru 1.51 2.46 -0.57; Ta -1.04 2.93 0.59; Ru -1.20 0.41 2.96; Ta 2.16 -2.46 -0.26; Ru -0.04 -2.20 -2.66"}, "moving_most_across_the_top": "the guest", "jump_Å": 2.58, "neighbours_left_behind": 6, "other_atoms_that_moved_over_1_Å": [], "band": [[0.0, 0.0], [0.1, 0.04], [0.3, 0.16], [0.8, 0.51], [1.4, 0.75], [2.0, 0.44], [2.4, 0.23], [2.5, 0.27], [2.5, 0.44], [2.6, 0.55], [2.6, 0.55]], "band's_warnings": ["neb_end_point"], "moved_with_spin": false, "rise_in_the_cell's_pressure_from_start_to_top_GPa": -0.09, "estimated_change_at_a_relaxed_volume_eV": {"barrier": 0.0}}}, {"hop": 4, "cell": 3, "between_sites_of": "Ta", "barrier_eV": {"r²SCAN": 0.39, "PBEsol": 0.24, "RPBE": 0.32}, "end_over_start_eV": {"r²SCAN": -0.5, "PBEsol": -0.65, "RPBE": -0.46}, "substitution_energy_eV": {"r²SCAN": 0.7, "PBEsol": 0.67, "RPBE": 0.77}, "binding_to_the_vacancy_eV": {"r²SCAN": 0.28, "PBEsol": 0.26, "RPBE": 0.28}, "activation_over_the_host's_own_atom_eV": {"r²SCAN": -1.07, "PBEsol": -1.03, "RPBE": -1.04}, "barrier_of_the_host's_own_atom_eV": {"r²SCAN": 1.18, "PBEsol": 1.02, "RPBE": 1.07}, "vacancy's_formation_energy_with_no_guest_eV": {"r²SCAN": 3.33, "PBEsol": 3.53, "RPBE": 3.11}, "log10_of_the_hop's_rate_per_s": {"100 °C": {"r²SCAN": 7.6, "PBEsol": 9.6, "RPBE": 8.6, "spread": 2.0}, "400 °C": {"r²SCAN": 10.2, "PBEsol": 11.3, "RPBE": 10.8, "spread": 1.1}}, "in_r²SCAN": {"with_no_vacancy": {"distance_from_the_site_Å": 0.1, "neighbours": {"Ru": {"count": 8, "shortest_Å": 2.71, "mean_Å": 2.87}, "Ta": {"count": 6, "shortest_Å": 2.86, "mean_Å": 3.21}}, "charge_e": 0.27, "volume_Å³": 17.4, "moment_μB": 0.0}, "at_the_start": {"neighbours": {"Ru": {"count": 8, "shortest_Å": 2.72, "mean_Å": 2.88}, "Ta": {"count": 5, "shortest_Å": 2.84, "mean_Å": 3.21}}, "charge_e": 0.24, "volume_Å³": 18.2, "moment_μB": 0.0, "atoms_near": "Ru -2.58 0.14 0.87; Ru -1.97 -0.82 -1.73; Ru 1.20 0.45 -2.44; Ru -1.28 2.49 0.01; Ta 1.64 -0.14 2.31; Ru 1.05 -2.46 0.99; Ru 0.92 -2.15 -1.82; Ru -0.87 1.36 2.58; Ta 2.92 -1.09 -0.49; Ru 2.82 1.40 -0.08; Ta -1.31 1.61 -2.54; Ta 1.01 2.67 1.63; Ru -1.30 -1.57 2.63; Ta 1.20 2.96 -1.44"}, "at_the_top": {"neighbours": {"Ru": {"count": 6, "shortest_Å": 2.55, "mean_Å": 2.71}, "Ta": {"count": 4, "shortest_Å": 3.3, "mean_Å": 3.4}}, "charge_e": 0.41, "volume_Å³": 19.1, "moment_μB": 0.0, "atoms_near": "Ru 2.06 -1.22 0.88; Ru -1.88 1.56 0.82; Ru -1.29 0.84 -2.07; Ru -0.55 -0.21 2.62; Ru 1.71 -0.78 -1.96; Ru 1.56 1.92 -1.91; Ta 2.27 1.24 2.05; Ta -0.31 -1.89 -2.80; Ta 1.22 -3.09 -0.73; Ta -3.41 0.08 -0.72; Ru -0.30 3.48 -0.25"}, "moving_most_across_the_top": "the guest", "at_the_end": {"neighbours": {"Ru": {"count": 7, "shortest_Å": 2.67, "mean_Å": 2.82}, "Ta": {"count": 5, "shortest_Å": 2.99, "mean_Å": 3.18}}, "charge_e": 0.32, "volume_Å³": 17.9, "moment_μB": 0.0}, "jump_Å": 3.1, "neighbours_left_behind": 10, "other_atoms_that_moved_over_1_Å": [], "band": [[0.0, 0.0], [0.2, 0.06], [0.5, 0.13], [1.0, 0.27], [1.6, 0.5], [2.1, 0.36], [2.9, -0.23], [3.1, -0.33]], "moved_with_spin": false, "rise_in_the_cell's_pressure_from_start_to_top_GPa": -0.38, "estimated_change_at_a_relaxed_volume_eV": {"barrier": -0.01}}}], "run_times": ["r²SCAN relaxations and elastic bands in our DFT code, for a hop into a vacancy, 4 runs (99 atoms): 35 to 49 s each on one H200.", "searches for lower electronic states, and single points in r²SCAN, PBEsol and RPBE, in our DFT code, 7 runs (99 to 100 atoms): 46 to 170 s each on one H200.", "a search for paths on the learned potential PET-MAD-S 1.6, 4 runs (99 atoms): 294 to 483 s each on 4 vCPUs (AMD EPYC).", "r²SCAN relaxations and elastic bands in our DFT code, for a hop into a vacancy, 4 runs (99 atoms): 271 to 1,718 s each on 16 vCPUs (AMD EPYC, Intel Xeon).", "searches for lower electronic states, and single points in r²SCAN, PBEsol and RPBE, in our DFT code, 8 runs (99 to 100 atoms): 1,866 to 13,034 s each on 16 vCPUs (AMD EPYC, Intel Xeon, Intel Xeon 6975P-C).", "r²SCAN relaxations in our DFT code, of a guest on the host's site, 4 runs (100 atoms): 234 to 378 s each on 8 vCPUs (AMD EPYC).", "r²SCAN relaxation of an element's crystal in our DFT code, 3 runs (1 to 2 atoms): 11 to 33 s each on 8 vCPUs (AMD EPYC).", "PBEsol relaxation of an element's crystal in our DFT code, 3 runs (1 to 2 atoms): 8 to 26 s each on 8 vCPUs (AMD EPYC).", "RPBE relaxation of an element's crystal in our DFT code, 3 runs (1 to 2 atoms): 8 to 28 s each on 8 vCPUs (AMD EPYC)."]}